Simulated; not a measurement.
{"formula": "CaScSi3O8(OH)", "space_group": "P-1", "property": "elastic stiffness", "method": {"name": "r²SCAN, from the stresses under strains of about 1% with the atoms relaxed, at 0 K", "program": "dft", "known_error": "In our tests of r²SCAN on semiconductors and insulators without moments, the bulk modulus was typically 6% from the measured one (167 crystals), and the shear modulus 4%, mostly too high (57)."}, "notes": ["The constants are the independent ones, in Voigt's notation, with x along a and y in the plane of a and b.", "The first three moduli are a polycrystal's, as Hill's means of Reuss's and Voigt's bounds, and they give the sound speeds and the Debye temperature. The hydrostatic bulk modulus is a single crystal's, in the limit of zero pressure. The minimum conductivity is Cahill's estimate of what vibrations alone would carry in the same solid fully disordered, at high temperature, and isn't the crystal's.", "An elastically stable crystal can still have unstable vibrations.", "The remaining notes are on the crystal's structure and ground state.", "The gap in r²SCAN is typically 20 to 30% too narrow, by our tests."], "values": {"bulk_modulus_GPa": 87.4, "shear_modulus_GPa": 53.0, "young_modulus_GPa": 132, "poisson_ratio": 0.25, "elastically_stable": true, "elastic_constants_GPa": {"C11": 195, "C12": 42.9, "C13": 35.7, "C22": 237, "C23": 48.5, "C33": 138, "C44": 63.1, "C55": 29.4, "C66": 47.0, "C14": -1.8, "C15": -7.1, "C16": -17.8, "C24": 3.0, "C25": -7.2, "C26": -12.9, "C34": 9.5, "C35": -0.1, "C36": -8.1, "C45": -0.5, "C46": -6.6, "C56": 3.1}, "density_g_per_cm3": 3.02, "hydrostatic_bulk_modulus_GPa": 83.3, "bulk_modulus_bounds_GPa": [83.3, 91.5], "shear_modulus_bounds_GPa": [48.6, 57.4], "universal_anisotropy_index": 1.0, "bulk_over_shear_modulus": 1.65, "young_moduli_along_x_y_z_GPa": [176, 212, 122], "linear_compressibilities_along_x_y_z_per_TPa": [3.85, 2.6, 5.55], "longitudinal_sound_speed_km_per_s": 7.24, "transverse_sound_speed_km_per_s": 4.19, "mean_sound_speed_km_per_s": 4.65, "debye_temperature_K": 613, "minimum_lattice_thermal_conductivity_W_per_m_K": 1.7}, "structure": {"cell": {"a": 6.775, "b": 7.081, "c": 7.476, "alpha": 104.43, "beta": 93.29, "gamma": 92.39}, "sites": [["Ca", "2i", 0.1598, 0.0867, 0.3315], ["Sc", "2i", 0.146, 0.5953, 0.359], ["H", "2i", 0.4707, 0.8372, 0.3057], ["Si", "2i", 0.1318, 0.2601, 0.9566], ["Si", "2i", 0.3232, 0.9119, 0.7442], ["Si", "2i", 0.358, 0.4781, 0.7227], ["O", "2i", 0.0629, 0.7604, 0.1828], ["O", "2i", 0.1008, 0.3274, 0.1742], ["O", "2i", 0.1654, 0.8745, 0.5656], ["O", "2i", 0.1712, 0.4214, 0.5641], ["O", "2i", 0.2171, 0.0391, 0.9227], ["O", "2i", 0.2969, 0.4048, 0.9023], ["O", "2i", 0.3991, 0.7138, 0.7861], ["O", "2i", 0.4461, 0.628, 0.3513], ["O", "2i", 0.4733, 0.9734, 0.2886]], "relaxed_in": "r²SCAN", "starting_structure": "a calculated one from the Materials Project"}, "ground_state": {"method": "r²SCAN", "program": "dft", "energy_above_hull_meV_per_atom": 0, "magnetic_order": "none"}, "run_times": {"this_property": ["r²SCAN relaxation in a fixed cell for the elastic constants, 13 runs (30 atoms, 60 k-points): from 24 s (5 steps) to 41 s (6 steps) on 16 vCPUs (AMD EPYC), summing to 6.5 min."]}}